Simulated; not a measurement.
{"formula": "Rb2SnTe5", "space_group": "I4/mcm", "property": "relaxed structure and formation energy", "method": {"name": "r²SCAN+rVV10", "program": "dft", "known_error": "On compounds with a large volume per atom in our tests, it missed measured formation enthalpies by 0.06 eV per atom and volumes by 1.7% on average. Its competing phases and elements may have used one too. Put on one zero, their energies agreed within 0.13 meV per atom in nine of ten, but about one magnetic run in fifty ended in another state."}, "notes": ["The values with spin–orbit coupling rest on a further run, with no atom moved. All the others leave it out.", "The hull is built from a list of measured and predicted phases of these elements, in the same method. Most of those were relaxed by a learned potential and then loosely by DFT, which in a few left the potential's cell as it was.", "A label such as Rb1 counts that element's sites, in the structure's order.", "The formation energy is relative to bcc Rb, grey Sn and trigonal Te.", "The relaxed crystal is itself among the listed phases, one from the Materials Project.", "Without spin–orbit coupling, a narrow gap in r²SCAN+rVV10 of a compound of Sb, Te, Hg or Tl can be too wide as well as too narrow."], "structure": {"cell": {"a": 8.676, "c": 15.517}, "sites": [["Rb", "4a", 0, 0, 0.25], ["Rb", "4c", 0, 0, 0], ["Sn", "4b", 0, 0.5, 0.25], ["Te", "4d", 0, 0.5, 0], ["Te", "16l", 0.1769, 0.6769, 0.1369]], "relaxed_in": "r²SCAN+rVV10", "before_relaxation": {"source": "a calculated one from the Materials Project", "space_group": "I4cm", "cell": {"a": 8.93, "c": 15.699}, "sites": [["Rb", "4a", 0, 0, 0], ["Rb", "4a", 0, 0, 0.2496], ["Sn", "4b", 0.5, 0, 0.004], ["Te", "4b", 0.5, 0, 0.254], ["Te", "8c", 0.1731, 0.6731, 0.1203], ["Te", "8c", 0.1731, 0.6731, 0.3876]]}}, "values": {"formation_energy_eV_per_atom": -0.661, "energy_above_hull_meV_per_atom": 0, "cohesive_energy_eV_per_atom": 2.87, "band_gap_eV": 0.81, "gap_is_direct": true, "least_direct_gap_eV": 0.81, "density_g_per_cm3": 5.28, "volume_Å3_per_atom": 36.5, "magnetic_order": "none", "formation_energy_with_spin_orbit_eV_per_atom": -0.656, "band_gap_with_spin_orbit_eV": 0.76, "least_direct_gap_with_spin_orbit_eV": 0.76, "dimensions_of_bonding": 3, "is_polar": false, "nearest_neighbours_Å": {"Sn–Te": 2.79, "Te–Te": 3.04, "Rb–Te": 3.65}, "neighbours": {"Rb1": "8 Te at 3.65 Å", "Rb2": "12 Te (8 at 3.84 and 4 at 4.34 Å) and 2 Rb at 3.88 Å", "Sn": "4 Te at 2.79 Å [SnTe₄ tetrahedron, angles 102 to 113°]", "Te1": "4 Te at 3.04 Å and 4 Rb at 4.34 Å", "Te2": "1 Sn at 2.79 Å, 1 Te at 3.04 Å (Sn–Te–Te 83°) and 4 Rb (2 at 3.65 and 2 at 3.84 Å)"}, "lowest_mixture_of_other_formulas": [{"formula": "Rb2SnTe3", "space_group": "Cmce", "share_of_atoms": 0.75, "formation_energy_eV_per_atom": -0.848, "structure_is_by_analogy": true}, {"formula": "Te", "share_of_atoms": 0.25}], "energy_above_that_mixture_meV_per_atom": -25}, "measured": ["Measured on Rb2SnTe5 (tetragonal): density 5.31 g/cm³ (X-ray density)."], "notes_on_the_results": {"notes": ["DFT reaches this structure both by itself and after a learned potential has taken the relaxation's first steps. No distortion of lower symmetry was looked for, except any that an order of spins or orbitals brings, so the crystal may be unstable against one.", "The crystal's relaxation began in space group I4cm with 16 atoms in the primitive cell, and ended within 0.03 Å of the higher symmetry of space group I4/mcm.", "No other structure of this formula was found to lie lower.", "No moments survive from a start with parallel spins.", "The band gap is direct, at the zone-boundary point k = (0, 0, 1). Here k is in the reciprocal axes of the conventional cell."]}, "run_times": {"relaxation_and_ground_state": ["r²SCAN+rVV10 single point, 2 runs (16 atoms): 17 s (3×3×3 k-mesh) and 23 s (16 k-points, spin-polarised) on 4 vCPUs (AMD EPYC).", "r²SCAN+rVV10 single point (16 atoms, 16 k-points, spin-polarised): 3 s on one H100 GPU.", "r²SCAN+rVV10 relaxation, 3 runs (16 atoms): from 36 s (16 k-points, 5 steps) to 55 s (75 k-points, 2 steps) on 4 vCPUs (Intel Xeon), summing to 2.4 min.", "r²SCAN+rVV10 single point with band energies (16 atoms, 36 k-points, bands at 39 k-points): 25 s on 16 vCPUs (Intel Xeon).", "r²SCAN+rVV10 single point with band energies (16 atoms, 36 k-points, bands at 13 k-points): 41 s on 4 vCPUs (Intel Xeon 6975P-C).", "r²SCAN+rVV10+SOC single point with band energies (16 atoms, 3×3×3 k-mesh, bands at 8 k-points): 16 s on 16 vCPUs (AMD EPYC).", "Together these used 26 vCPU-minutes and 3 s of an H100."]}}